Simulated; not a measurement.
{"formula": "Ba2Mn2As2O", "space_group": "C2/m", "property": "relaxed structure and formation energy", "method": {"name": "r²SCAN", "program": "dft", "known_error": "On compounds other than oxides and halides in our tests, it missed measured formation enthalpies by 0.06 eV per atom and volumes by 1.6% on average. Its competing phases and elements may have used one too. Put on one zero, their energies agreed within 0.13 meV per atom in nine of ten, but about one magnetic run in fifty ended in another state."}, "notes": ["A learned potential took the relaxation's first steps, and DFT finished it. No distortion of lower symmetry was looked for, except any that an order of spins or orbitals brings, so the crystal may be unstable against one.", "The hull is built from a list of measured and predicted phases of these elements, in the same method. Most of those were relaxed by a learned potential and then loosely by DFT, which in a few left the potential's cell as it was.", "In our tests the cohesive energies of 22 transition metals missed by 0.4 eV per atom on average, and a compound carries its elements' errors in proportion.", "Our list of phases has no other structure of this formula, so none was compared.", "r²SCAN can choose the wrong magnetic order, or give one to a crystal that really has none."], "caution": "Some of these results are doubtful; see the notes after them.", "structure": {"cell": {"a": 12.038, "b": 4.199, "c": 7.53, "beta": 121.79}, "sites": [["Ba", "4i", 0.4509, 0, 0.7035], ["Mn", "4i", 0.1865, 0, 0.0677], ["As", "4i", 0.1895, 0, 0.7304], ["O", "2a", 0, 0, 0]], "relaxed_in": "r²SCAN", "before_relaxation": {"source": "a calculated one from the Materials Project", "space_group": "C2/m", "cell": {"a": 12.349, "b": 4.292, "c": 7.648, "beta": 122.11}, "sites": [["Ba", "4i", 0.4496, 0, 0.7028], ["Mn", "4i", 0.1885, 0, 0.0742], ["As", "4i", 0.1852, 0, 0.7203], ["O", "2a", 0, 0, 0]]}}, "values": {"formation_energy_eV_per_atom": -1.518, "energy_above_hull_meV_per_atom": 0, "cohesive_energy_eV_per_atom": 4.25, "band_gap_eV": 1.16, "gap_is_direct": true, "least_direct_gap_eV": 1.16, "density_g_per_cm3": 5.65, "volume_Å3_per_atom": 23.1, "magnetic_order": "antiferromagnetic", "kind_of_order_is_decided_in_this_method": true, "net_moment_μB_per_formula_unit": 0.0, "dimensions_of_bonding": 3, "is_polar": false, "nearest_neighbours_Å": {"Mn–O": 2.02, "Mn–As": 2.56, "Ba–O": 2.89}, "neighbours": {"Ba": "2 O at 2.89 Å (93° apart), 5 As (1 at 3.26 and 4 at 3.48 Å) and 2 Mn at 3.43 Å [1 more As at 4.18 Å]", "Mn": "1 O at 2.02 Å, 3 As at 2.56 Å and 2 Mn at 3.07 Å [MnOAs₃ tetrahedron]", "As": "3 Mn at 2.56 Å and 5 Ba (1 at 3.26 and 4 at 3.48 Å)", "O": "2 Mn at 2.02 Å (180° apart) and 4 Ba at 2.89 Å"}, "shortest_distances_of_other_pairs_Å": {"Ba–Ba": 3.82}, "lowest_mixture_of_other_formulas": [{"formula": "BaMn2As2", "space_group": "I4/mmm", "share_of_atoms": 0.714, "formation_energy_eV_per_atom": -0.992, "structure_is_from": "the Materials Project"}, {"formula": "BaO", "space_group": "Fm-3m", "share_of_atoms": 0.286, "formation_energy_eV_per_atom": -2.759, "structure_is_from": "the Materials Project"}], "energy_above_that_mixture_meV_per_atom": -21}, "notes_on_the_results": {"notes": ["Through its 5 As and 2 O, Ba shares faces with 3 Ba, edges with 5 Ba and 6 Mn, and corners with 6 Ba and 7 Mn. Through its 3 As and 1 O, Mn shares edges with 6 Ba and 2 Mn, and corners with 7 Ba and 3 Mn (Mn–O/As–Mn 110 to 180°).", "The formation energy is relative to bcc Ba, antiferromagnetic δ-Mn (lower in r²SCAN than its usual form), black As (not its usual form) and O₂ molecules.", "The relaxed crystal is itself among the listed phases, one from the Materials Project, and the Materials Project or the COD lists a sample in its space group.", "The band gap is direct, at the zone-boundary point k = (1, 0, 0). Here k is in the reciprocal axes of the conventional cell.", "Without a U, the gap in r²SCAN of a compound with moments on an open d shell can be several times too narrow."]}, "run_times": {"relaxation_and_ground_state": ["r²SCAN single point, 8 runs (7 atoms, spin-polarised): from 9 s (60 k-points) to 32 s (240 k-points) on 4 vCPUs (AMD EPYC), summing to 2.0 min.", "r²SCAN single point, 11 runs (spin-polarised): from 6 s (14 atoms, 60 k-points, light settings) to 16 s (7 atoms, 288 k-points) on 16 vCPUs (AMD EPYC), summing to 94 s.", "r²SCAN relaxation, 2 runs (7 atoms, spin-polarised): 9 s (120 k-points, 5 steps) and 14 s (60 k-points, 6 steps) on 16 vCPUs (AMD EPYC).", "r²SCAN single point with band energies (7 atoms, 240 k-points, bands at 110 k-points, spin-polarised): 19 s on 16 vCPUs (AMD EPYC).", "r²SCAN single point with band energies (7 atoms, 240 k-points, bands at 5 k-points, spin-polarised): 31 s on 4 vCPUs (AMD EPYC).", "Together these used 46 vCPU-minutes."]}}